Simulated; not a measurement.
{"formula": "MoMnFe4", "space_group": "F-43m", "property": "plasma frequency and Fermi velocity", "method": {"name": "r²SCAN", "program": "The DFT code and BoltzTraP2 26.3.1", "known_error": "In our tests on 28 metals, its plasma frequencies missed the measured ones by 13% in the median and were mostly too high, most of all in the magnets Fe and FeSn, at 1.7 and 2.6 times the measured."}, "notes": ["BoltzTraP2 interpolated the bands from 104 irreducible k-points. The sums over the Fermi surface are at 300 K, without spin–orbit coupling. The plasma frequency is Drude's, unscreened. All electrons are taken to have one mean free path λ, which isn't calculated. Correlations that make electrons heavier are left out.", "These are the figures of the magnetic order that is given, and can change much with that order.", "The remaining notes are on the crystal's structure and ground state.", "r²SCAN puts the magnetic metals Cr, Fe and Co too low in energy beside many of their compounds, so one that has been made can seem unstable, most of all where that element is among its competing phases.", "r²SCAN can give a metal moments that are too large, or that the real one lacks, and can choose the wrong order."], "values": {"plasma_frequency_eV": 3.57, "rms_fermi_velocity_1e5_m_per_s": 3.01, "resistivity_times_mean_free_path_1e-16_ohm_m2": 12.1, "spin_polarisation_of_current_percent": -3}, "structure": {"cell": {"a": 6.744}, "sites": [["Mo", "4a", 0, 0, 0], ["Mn", "4c", 0.25, 0.25, 0.25], ["Fe", "16e", 0.6247, 0.6247, 0.6247]], "relaxed_in": "r²SCAN", "starting_structure": "a calculated one from the Alexandria database"}, "ground_state": {"method": "r²SCAN", "program": "dft", "energy_above_hull_meV_per_atom": 83, "magnetic_order": "ferrimagnetic"}, "notes_on_the_results": {"notes": ["The mean plasma frequency is 2.49 eV for the majority spin and 2.57 eV for the minority spin, which add in squares. In these sums the two spins have 0.36 and 0.33 states per eV and atom, with root-mean-square velocities of 2.89 and 3.14 × 10⁵ m/s. With one relaxation time, the current's spin polarisation is 3%, in favour of the minority spin."]}, "run_times": {"this_property": ["r²SCAN single point with band energies, 2 runs (6 atoms, 11×11×11 k-mesh, spin-polarised): 13 s (bands at 45 k-points) and 17 s (bands at 104 k-points) on 4 vCPUs (AMD EPYC).", "r²SCAN single point with band energies (6 atoms, 11×11×11 k-mesh, bands at 320 k-points, spin-polarised): 15 s on 16 vCPUs (AMD EPYC).", "BoltzTraP2, band interpolation and Boltzmann transport, 2 runs (6 atoms, 8 bands): 7 s (104 irreducible k-points) and 8 s (45 irreducible k-points) on 4 vCPUs (AMD EPYC).", "Together these used 7.0 vCPU-minutes."]}}